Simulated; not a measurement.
{"formula": "Ba2HfO2S2", "space_group": "I4/mmm", "property": "spin–orbit splittings at the band edges", "method": {"name": "r²SCAN with spin–orbit coupling", "program": "dft", "known_error": "In our tests on 11 semiconductors with no atom heavier than tellurium, r²SCAN's split-off energies were typically 5% under the measured ones (in Carrier and Wei, arXiv:cond-mat/0403409), while its gaps are usually too narrow, and its spin splittings have had only one test against measurement (Sakano et al., arXiv:1205.3005)."}, "notes": ["The bands, and so the gap, were made self-consistent with spin–orbit coupling, with no atom moved.", "The crystal has an inversion, which with time reversal keeps every level twofold, so no band's spins are split.", "The remaining notes are on the crystal's structure and ground state.", "The gap in r²SCAN is typically 20 to 30% too narrow, by our tests.", "With spin–orbit coupling a gap in r²SCAN is usually too narrow, so it needn't be nearer the real one than the gap without."], "structure": {"cell": {"a": 4.314, "c": 15.804}, "sites": [["Ba", "4e", 0, 0, 0.3682], ["Hf", "2a", 0, 0, 0], ["O", "4c", 0, 0.5, 0], ["S", "4e", 0, 0, 0.1627]], "relaxed_in": "r²SCAN", "starting_structure": "a calculated one from the Alexandria database"}, "values": {"r²SCAN_gap_without_the_coupling_eV": 2.96, "r²SCAN_gap_with_the_coupling_eV": 2.86, "valence_top_at": "Γ", "conduction_bottom_at": "Γ", "valence_spin_splitting_meV": 0, "valence_spin_splitting_coefficient_α_eV_Å": 0, "conduction_spin_splitting_meV": 0, "conduction_spin_splitting_coefficient_α_eV_Å": 0}, "ground_state": {"method": "r²SCAN", "program": "dft", "energy_above_hull_meV_per_atom": 87, "magnetic_order": "none"}, "notes_on_the_results": {"notes": ["Without the coupling, the valence edge at Γ has three levels within 79 meV. With it, the second pair of levels there lies 72 meV lower than the first, and the third 193 meV lower. The closest fit to one threefold level has a split-off energy of 142 meV. That doesn't count as a value, since the fit misses one of the levels by 16 meV.", "Without the coupling, the conduction edge isn't a threefold level that lies clear of the other bands, so it gets no split-off energy."]}, "run_times": {"this_property": ["r²SCAN+SOC single point with band energies (7 atoms, 64 k-points, with a search for the band edges over many further k-points): 11 s on 16 vCPUs (AMD EPYC)."]}}